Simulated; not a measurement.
{"formula": "Rh2MnAl", "space_group": "Fm-3m", "property": "plasma frequency and Fermi velocity", "method": {"name": "r²SCAN", "program": "The DFT code and BoltzTraP2 26.3.1", "known_error": "In our tests on 28 metals, its plasma frequencies missed the measured ones by 13% in the median and were mostly too high, most of all in the magnets Fe and FeSn, at 1.7 and 2.6 times the measured."}, "notes": ["BoltzTraP2 interpolated the bands from 213 irreducible k-points. The sums over the Fermi surface are at 300 K, without spin–orbit coupling, averaged over magnetic domains. The plasma frequency is Drude's, unscreened. All electrons are taken to have one mean free path λ, which isn't calculated. Correlations that make electrons heavier are left out.", "These are the figures of the magnetic order that is given, and can change much with that order.", "The remaining notes are on the crystal's structure and ground state.", "r²SCAN can give a metal moments that are too large, or that the real one lacks, and can choose the wrong order."], "structure": {"cell": {"a": 6.013}, "sites": [["Rh", "8c", 0.25, 0.25, 0.25], ["Mn", "4a", 0, 0, 0], ["Al", "4b", 0.5, 0.5, 0.5]], "relaxed_in": "r²SCAN", "starting_structure": "a calculated one from the Materials Project"}, "values": {"plasma_frequency_eV": 4.15, "rms_fermi_velocity_1e5_m_per_s": 4.4, "resistivity_times_mean_free_path_1e-16_ohm_m2": 13.5}, "ground_state": {"method": "r²SCAN", "program": "dft", "energy_above_hull_meV_per_atom": 0, "magnetic_order": "antiferromagnetic"}, "run_times": {"this_property": ["r²SCAN single point with band energies, 3 runs (8 atoms, 2,048 k-points, spin-polarised): from 26 s (bands at 98 k-points) to 46 s (bands at 320 k-points) on 16 vCPUs, summing to 1.8 min.", "BoltzTraP2, band interpolation and Boltzmann transport, 2 runs (8 atoms, 8 bands): 8 s (98 irreducible k-points) and 8 s (213 irreducible k-points) on 4 vCPUs (Intel Xeon).", "Together these used 30 vCPU-minutes."]}}